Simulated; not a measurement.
{"formula": "NaAcSe2", "space_group": "R-3m", "property": "relaxed structure and formation energy", "method": {"name": "r²SCAN+rVV10", "program": "dft", "known_error": "On compounds with a large volume per atom in our tests, it missed measured formation enthalpies by 0.06 eV per atom and volumes by 1.7% on average."}, "notes": ["A learned potential took the relaxation's first steps, and DFT finished it. No distortion of lower symmetry was looked for, except any that an order of spins or orbitals brings, so the crystal may be unstable against one.", "The values with spin–orbit coupling rest on a further run, with no atom moved. All the others leave it out.", "The hull is built from a list of measured and predicted phases of these elements, in the same method. Most of those were relaxed by a learned potential and then loosely by DFT, which in a few left the potential's cell as it was.", "The formation energy is relative to bcc Na, fcc Ac and trigonal Se.", "Actinium has no stable isotope, so this crystal is radioactive.", "The gap in r²SCAN+rVV10 is typically 20 to 30% too narrow, by our tests."], "caution": "Some of these results are doubtful; see the notes after them.", "structure": {"cell": {"a": 4.486, "c": 20.654}, "sites": [["Na", "3a", 0, 0, 0], ["Ac", "3b", 0, 0, 0.5], ["Se", "6c", 0, 0, 0.2497]], "relaxed_in": "r²SCAN+rVV10", "before_relaxation": {"source": "a calculated one from the Alexandria database", "space_group": "R-3m", "cell": {"a": 4.522, "c": 21.014}, "sites": [["Na", "3a", 0, 0, 0], ["Ac", "3b", 0, 0, 0.5], ["Se", "6c", 0, 0, 0.2481]]}}, "values": {"formation_energy_eV_per_atom": -2.0, "energy_above_hull_meV_per_atom": 0, "cohesive_energy_eV_per_atom": 4.59, "band_gap_eV": 2.65, "gap_is_direct": false, "least_direct_gap_eV": 3.09, "density_g_per_cm3": 5.65, "volume_Å3_per_atom": 29.99, "magnetic_order": "none", "formation_energy_with_spin_orbit_eV_per_atom": -1.998, "band_gap_with_spin_orbit_eV": 2.58, "least_direct_gap_with_spin_orbit_eV": 2.96, "dimensions_of_bonding": 3, "is_polar": false, "nearest_neighbours_Å": {"Ac–Se": 3.11, "Na–Se": 3.11}, "neighbours": {"Na": "6 Se at 3.11 Å [NaSe₆ octahedron]", "Ac": "6 Se at 3.11 Å [AcSe₆ octahedron]", "Se": "3 Ac at 3.11 Å and 3 Na at 3.11 Å"}, "lowest_mixture_of_other_formulas": [{"formula": "NaAc5Se8", "space_group": "I-4", "share_of_atoms": 0.7, "formation_energy_eV_per_atom": -2.303, "structure_is_from": "Alexandria"}, {"formula": "Na2Se", "space_group": "Fm-3m", "share_of_atoms": 0.3, "formation_energy_eV_per_atom": -1.253, "structure_is_from": "the Materials Project"}], "energy_above_that_mixture_meV_per_atom": -12}, "notes_on_the_results": {"notes": ["Through its 6 Se, Na shares edges with 6 Na and 6 Ac, and corners with 6 Ac. Through its 6 Se, Ac shares edges with 6 Na and 6 Ac, and corners with 6 Na.", "Another structure of this formula, one built by analogy with a form of NaLaS₂, in space group I4_1/amd, lies 1 meV per atom above the crystal, which counts as a tie, and has nearly the same volume.", "The relaxed crystal is itself among the listed phases, one built by analogy with a form of NaLaSe₂.", "No moments survive from a start with parallel spins.", "The band gap is indirect, from a point near k = (0.05, 0.04, 0) to the zone-boundary point k = (0, 0.5, 1). The least direct gap lies at the zone-boundary point k = (0, 0.5, 1). Here k is in the reciprocal axes of the conventional cell."]}, "run_times": {"relaxation_and_ground_state": ["The learned potential PET-MAD, first guess at the structure, which DFT may not use (4 atoms): 17 s on 4 vCPUs (AMD EPYC).", "r²SCAN+rVV10 single point, 3 runs (4 atoms): from 9 s (49 k-points) to 15 s (108 k-points, spin-polarised) on 4 vCPUs (Intel Xeon), summing to 37 s.", "r²SCAN+rVV10 relaxation (4 atoms, 108 k-points, 5 steps): 26 s on 4 vCPUs (Intel Xeon).", "r²SCAN+rVV10 single point with band energies, 4 runs (4 atoms, 108 k-points): from 6 s (bands at 15 k-points) to 11 s (bands at 69 k-points) on 4 vCPUs, summing to 34 s.", "r²SCAN+rVV10+SOC single point with band energies (4 atoms, 49 k-points, bands at 11 k-points): 29 s on 4 vCPUs (Intel Xeon).", "Together these used 9.5 vCPU-minutes."]}}